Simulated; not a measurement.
{"formula": "FrTl2Cl3", "space_group": "I4/mmm", "property": "refractive index and optical absorption", "method": {"name": "r²SCAN+rVV10 by independent particles, moved to HSE06's gap, without excitons, local fields, phonons or spin–orbit coupling", "program": "dft", "known_error": "In our tests on 54 crystals with direct gaps over 1.2 eV, it missed the refractive index measured below the gap by 3% on average, while Abbe numbers were about a quarter too high, and absorption near the edge was often only half the measured."}, "notes": ["If p, d or f levels of Tl form a band edge, spin–orbit coupling mixes them, which can brighten a weak or forbidden transition, though not one that parity forbids.", "The onsets share the error of HSE06's gap. In our tests on ten halides of Tl or Pb, HSE06 without spin–orbit coupling missed the measured gap by 0.3 eV on average, either way.", "In our tests on five halides of Tl or Pb, HSE06's gap with the coupling was 0.4 to 1.0 eV narrower than the measured one.", "Coordinates of k are in the reciprocal axes of the conventional cell.", "The remaining notes are on the crystal's structure and ground state.", "Nearly all the compounds of Fr from which the hull is built are copies of like elements' compounds, so a missing competing phase is likelier than usual.", "Without spin–orbit coupling, the gap in r²SCAN+rVV10 of a halide of Tl or Pb is typically about 10% too narrow.", "With spin–orbit coupling a gap in r²SCAN+rVV10 is usually too narrow, so it needn't be nearer the real one than the gap without."], "caution": "Some of these results are doubtful; see the notes after them.", "values": {"refractive_index_at_long_wavelengths": 1.89, "electronic_permittivity": 3.57, "refractive_index_at_589_nm": 1.95, "refractive_index_at_589_nm_by_polarisation": {"across c": 1.94, "along c": 1.96}, "birefringence_at_long_wavelengths": 0.023, "birefringence_at_589_nm": 0.022, "abbe_number": 21, "onset_of_direct_absorption_at_1_per_μm_eV": 4.0, "onset_above_band_gap_eV": 0.02, "onset_of_direct_absorption_at_10_per_μm_eV": 4.52, "direct_absorption_at_589_nm_per_μm": 0, "efficiency_of_an_ideal_solar_cell_0.5_μm_thick_by_direct_absorption_percent": 0.0}, "structure": {"cell": {"a": 4.709, "c": 19.693}, "sites": [["Fr", "2a", 0, 0, 0], ["Tl", "4e", 0, 0, 0.3314], ["Cl", "2b", 0, 0, 0.5], ["Cl", "4e", 0, 0, 0.1774]], "relaxed_in": "r²SCAN+rVV10", "starting_structure": "a guess, made by putting other elements into another crystal's structure, with its cell estimated from like compounds, by learned potentials and a fit to DFT's volumes"}, "ground_state": {"method": "r²SCAN+rVV10", "program": "dft", "energy_above_hull_meV_per_atom": 72, "magnetic_order": "none"}, "notes_on_the_results": {"notes": ["Every transition is moved up by 0.58 eV, which makes the least direct gap 3.98 eV, as in HSE06. That is also its band gap.", "The transition across r²SCAN+rVV10's least direct gap, at a point near k = (0.49, 0, 0), is weak: its Kane energy 2|p|²/m is 0.23 eV, as a mean over polarisations (0.00 across c and 0.70 along c). The first transition at that point whose mean Kane energy is 1 eV or more lies 0.05 eV higher.", "The polarisations' onsets lie close together: their spread, from where one reaches 1 per μm to where all do, is 0.01 eV.", "Up to 11 eV, the mean ε₂, smoothed by 0.1 eV, has peaks of 6.2 at 6.1 eV, 2.8 at 9.0 eV and 3.3 at 10.5 eV.", "Spin–orbit coupling, which is left out, narrows the least direct gap by 0.26 eV, and may move the onsets by as much."]}, "run_times": {"this_property": ["HSE06 single point with band energies (6 atoms, 25 k-points, bands at 2 k-points): 10 s on 16 vCPUs (Intel Xeon).", "r²SCAN+rVV10 single point with independent-particle optics, 2 runs (6 atoms, 72 k-points): 22 s (1 k-point for the optics, 16 empty bands) and 73 s (38 empty bands, k·p interpolation between the k-points) on 4 vCPUs (Intel Xeon).", "Together these used 9.0 vCPU-minutes."]}}